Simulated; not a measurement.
{"material": "amorphous Ta₅₄Nb₂₁Zr₁₅Hf₁₀ oxide", "nominal_atomic_percent": {"Hf": 2.96, "Nb": 6.22, "O": 70.37, "Ta": 16.0, "Zr": 4.44}, "how_its_cells_were_made": "The learned potential PET-MAD-S 1.6 cooled 6 melts of about 99 atoms (starting temperature 3800 to 4400 K) at 84 to 96 K/ps, with its pressure corrected to DFT's, to 45% of their starting temperature, and then to 300 K in a few ps. VASP, in r²SCAN+rVV10 without spin, then relaxed each glass's atoms and volume at 0 K. Springs kept the hot anions from pairing. So fast a quench leaves more disorder than a real glass has, and the composition may really crystallise or unmix.", "cells": 6, "density": {"method": "The volume that VASP's r²SCAN+rVV10 gave after the learned potential's quench.", "known_error": "It was 4% from the measured density (root mean square) in 45 oxide glasses and dense films.", "g_per_cm3": 6.83}, "thermal_conductivity": {"method": "Calculated by the harmonic theory of Allen and Feldman, in r²SCAN+rVV10 without spin, by our plane-wave PAW DFT code. That relaxed each cell's atoms again at its volume, to 0.003 eV/Å, and found its force constants by perturbation theory, at 500 eV and Γ. They were interpolated to 4×4×4 wavevectors, with the long-ranged forces of the Born charges. A mode's diffusivity sums its couplings to the others by the heat flux, and we gave that sum's delta function a Gaussian's standard deviation of 1.1 to 1.2 meV, which is four spacings of the lower half of the modes. The modes have Bose–Einstein statistics, and the structure is frozen at every temperature. Anharmonicity, the long free paths of sound waves, any electrons' heat and a film's interfaces are left out.", "known_error": "It usually reads low, and it failed its check on films. For about 55 bulk oxide glasses at room temperature, it gave a median 0.8 of the measured value, and 0.65 to 1.1 for eight in ten. About a quarter of those were measured as diffusivities, which we multiplied by our own heat capacities. For 19 oxide and nitride films the median was 0.8 too, but that range was 0.5 to 1.6, and it predicted the changes between one laboratory's films no better than assuming none. In–Zn and In–Ga–Zn oxides read 0.45 to 0.75, and no oxide of Hf or Zr could be checked. Other temperatures are nearly unchecked, and the cold values can be much lower still, as Si₃N₄'s was at 100 K.", "numerical_tests": "In tests on three to fourteen oxide cells each, other k-points, a higher cutoff or HSE06 moved the value at 300 K by under 2%. Twice the atoms moved Al₂O₃'s by 2%, and SiO₂'s by −1 ± 8%. VASP's force constants, with our own sum, agreed within 3% in two cells.", "cautions": ["Some of these results are doubtful; see the notes after them."], "at_300_k_w_per_m_k": 0.74, "its_standard_error_over_the_cells": 0.02, "by_cell_at_300_k_w_per_m_k": {"1": 0.65, "2": 0.736, "3": 0.753, "4": 0.767, "5": 0.793, "6": 0.743}, "thermal_diffusivity_at_300_k_mm2_per_s": 0.325, "by_temperature_w_per_m_k": {"100 K": 0.377, "150 K": 0.513, "200 K": 0.613, "250 K": 0.686, "300 K": 0.74, "400 K": 0.811, "500 K": 0.852, "600 K": 0.878}, "notes_on_the_results": {"cautions": ["In cells 4, 5 and 6, some interpolated modes away from Γ are imaginary, and are left out."]}}, "minimum_thermal_conductivity": {"method": "Cahill and Pohl's formula, for comparison, with the speeds of sound from Voigt's averages of VASP's r²SCAN+rVV10 elastic constants. For those a learned potential proposed how the ions follow a strain.", "known_error": "For about 75 oxides and nitrides, the value at 300 K was a median 1.0 times the measured one, and 0.7 to 1.6 for eight in ten. Such cells' Young's moduli average about a fifth under the measured ones, so the speeds are probably a tenth low.", "longitudinal_and_transverse_speeds_km_per_s": [4.24, 2.39], "at_300_k_w_per_m_k": 0.82, "at_high_temperature_w_per_m_k": 0.88}, "thermodynamics": {"method": "Our harmonic sums over the same r²SCAN+rVV10 modes of our DFT code, at constant volume.", "known_error": "They weren't checked against measurements. They leave out anharmonicity, expansion, the glass transition and the configurational entropy.", "heat_capacity_j_per_g_k": {"100 K": 0.14, "150 K": 0.209, "200 K": 0.262, "250 K": 0.303, "300 K": 0.333, "400 K": 0.373, "500 K": 0.397, "600 K": 0.411}, "vibrational_entropy_at_300_k_j_per_k_and_mole_of_atoms": 19.8, "zero_point_energy_mev_per_atom": 71.2}, "vibrations": {"method": "Our sums over the same harmonic r²SCAN+rVV10 modes and Allen–Feldman diffusivities of our DFT code, with the cells pooled. A participation ratio is 1 where all atoms share a mode's energy equally.", "known_error": "They weren't checked against measurements. In four cells of various glasses, VASP's wavenumbers agreed within about 5 cm⁻¹ (root mean square). So small a cell describes the lowest band poorly, and overstates a localised mode's participation ratio.", "columns": ["per cent of the modes", "their mean diffusivity in mm²/s", "per cent of the conductivity at 300 K", "their mean participation ratio at Γ", "per cent of the infrared intensity at Γ, by the Born charges of every cell"], "by_wavenumber_per_cm": {"0 to 100": [9.9, 0.545, 22.2, 0.23, 0.9], "100 to 200": [17.3, 0.361, 24.9, 0.34, 4.7], "200 to 300": [17.1, 0.297, 18.8, 0.39, 14.4], "300 to 400": [13.8, 0.277, 12.7, 0.36, 15.4], "400 to 500": [12.8, 0.229, 8.4, 0.3, 15.7], "500 to 600": [8.5, 0.22, 4.5, 0.2, 15.0], "600 to 700": [8.7, 0.247, 4.2, 0.22, 18.9], "700 to 800": [4.1, 0.294, 1.9, 0.22, 8.7], "800 to 900": [4.4, 0.342, 1.8, 0.2, 3.9], "900 to 1000": [3.2, 0.17, 0.5, 0.12, 2.2], "1000 to 1100": [0.2, 0.014, 0.0, 0.05, 0.1]}}, "dielectric_response": {"method": "Perturbation theory in r²SCAN+rVV10 by our DFT code, on a shifted 2×2×2 mesh, with the ions' part from the harmonic modes at Γ. One soft mode can dominate that part in a cell, so these are medians over every cell.", "known_error": "These weren't themselves checked against measurements. In 356 oxide cells both constants were a median 2% above those of a method in VASP, whose static constant erred by about 25% against measured oxides. That one was 1.6 to 1.8 times too high for five of nine films with much La or Zr, and only 0.4 to 0.6 of the four highest measured constants, those of Nb₂O₅, SrTa₂O₆, LaLuO₃ and a bismuth borate.", "electronic_dielectric_constant": 4.5, "static_dielectric_constant": 20.7, "mean_born_charges_e": {"Hf": 5.31, "Nb": 6.02, "O": -2.5, "Ta": 6.05, "Zr": 5.49}}, "run_times": ["r²SCAN+rVV10 relaxation, perturbation theory with a field and Allen–Feldman sums in our DFT code, 6 runs (98 to 101 atoms): 487 to 669 s each on 16 vCPUs (AMD EPYC)."]}